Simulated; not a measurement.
{"formula": "RbLi2ScBr6", "space_group": "R-3", "property": "refractive index and optical absorption", "method": {"name": "r²SCAN+rVV10 by independent particles, moved to HSE06's gap, without excitons, local fields, phonons or spin–orbit coupling", "program": "dft", "known_error": "In our tests on 54 crystals with direct gaps over 1.2 eV, it missed the refractive index measured below the gap by 3% on average, while Abbe numbers were about a quarter too high, and absorption near the edge was often only half the measured."}, "notes": ["The onsets rest on HSE06's gap, which is too narrow in such halides, and leave out excitons, which lower a real edge and so take back part of that error. In our tests on five, that gap lay from 1.5 eV under the measured edge of absorption to 0.3 above it.", "The remaining notes are on the crystal's structure and ground state.", "The gap of a halide in r²SCAN+rVV10 is typically 25 to 35% too narrow, by our tests."], "caution": "Some of these results are doubtful; see the notes after them.", "structure": {"cell": {"a": 6.721, "c": 24.18}, "sites": [["Rb", "3a", 0, 0, 0], ["Li", "6c", 0, 0, 0.169], ["Sc", "3b", 0, 0, 0.5], ["Br", "18f", 0.0037, 0.3258, 0.4376]], "relaxed_in": "r²SCAN+rVV10", "starting_structure": "a calculated one from the Alexandria database"}, "values": {"refractive_index_at_long_wavelengths": 1.74, "electronic_permittivity": 3.02, "refractive_index_at_589_nm": 1.78, "refractive_index_at_589_nm_by_polarisation": {"across c": 1.78, "along c": 1.76}, "birefringence_at_long_wavelengths": 0.015, "birefringence_at_589_nm": 0.019, "abbe_number": 27, "onset_of_direct_absorption_at_1_per_μm_eV": 4.75, "onset_above_band_gap_eV": 0.09, "onset_of_direct_absorption_at_10_per_μm_eV": 4.85, "direct_absorption_at_589_nm_per_μm": 0, "efficiency_of_an_ideal_solar_cell_0.5_μm_thick_by_direct_absorption_percent": 0.0}, "ground_state": {"method": "r²SCAN+rVV10", "program": "dft", "energy_above_hull_meV_per_atom": 21, "magnetic_order": "none"}, "notes_on_the_results": {"notes": ["Every transition is moved up by 1.01 eV, which makes the least direct gap 4.74 eV, as in HSE06. The band gap in HSE06 is 4.66 eV, and without phonons nothing is absorbed between the two.", "The transition across r²SCAN+rVV10's least direct gap, at Γ, is weak: its Kane energy 2|p|²/m is 0.36 eV, as a mean over polarisations (0.54 across c and 0.00 along c). That is summed over the 2 transitions within about 0.03 eV of the lowest. The first transition at that point whose mean Kane energy is 1 eV or more lies 1.31 eV higher.", "Some polarisation reaches 1 per μm at 4.74 eV, and at 4.84 eV all of them do, a spread of 0.09 eV. By axis, it is first reached at 4.74 eV across c and 4.84 eV along c.", "Up to 12 eV, the mean ε₂, smoothed by 0.1 eV, has 6 peaks, of which the lowest in energy and the most prominent are 2.7 at 5.5 eV, 2.6 at 6.7 eV, 4.1 at 9.9 eV and 4.8 at 11.3 eV.", "Spin–orbit coupling, which is left out, narrows the least direct gap by 0.19 eV, and may move the onsets by as much."]}, "run_times": {"this_property": ["HSE06 single point with band energies (10 atoms, 25 k-points, bands at 6 k-points): 19 s on 16 vCPUs (Intel Xeon).", "r²SCAN+rVV10 single point with independent-particle optics (10 atoms, 81 k-points, 95 bands, k·p interpolation between the k-points): 26 s on 4 vCPUs (AMD EPYC).", "r²SCAN+rVV10 single point with independent-particle optics (10 atoms, 81 k-points, 1 k-point for the optics, 32 empty bands): 21 s on 4 vCPUs (AMD EPYC).", "Together these used 8.2 vCPU-minutes."]}}